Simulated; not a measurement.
{"formula": "ZnGeO3", "space_group": "R-3", "property": "Seebeck coefficient against doping and temperature", "of": {"carriers": "holes"}, "method": {"name": "Boltzmann equation at a constant relaxation time, on HSE06's bands with spin–orbit coupling, as our own script fitted them to its levels and r²SCAN's", "program": "The DFT code and BoltzTraP2 26.3.1", "known_error": "In our only tests with gaps over 1 eV in r²SCAN, on three oxides and TiCoSb, whose gaps reach 2.2 eV, it fell short of all 14 measured coefficients, typically by a third."}, "notes": ["BoltzTraP2 interpolated the bands from 393 k-points that symmetry leaves distinct, and misses further points near the edges by about 3 meV.", "Each mass is that of one parabolic band with as many holes and the same conductivity or Seebeck coefficient.", "The values without an axis are for grains of all orientations side by side.", "While one sign of carrier conducts, the coefficient depends on how the relaxation time changes with energy, and not on its length. The second set of values has scattering in proportion to the density of states, which in doped crystals missed measurements by more, nearly always falling short, and sometimes had the wrong sign.", "Doping only moves the Fermi level in the static crystal's bands, which is crude at 10²¹ per cm³. Phonon drag and polarons are left out, and whether the crystal can be so doped or so heated isn't calculated.", "The remaining notes are on the crystal's structure and ground state.", "The gap in r²SCAN is typically 20 to 30% too narrow, by our tests."], "caution": "Some of these results are doubtful; see the notes after them.", "values": {"net_doping_per_cm3": [1e+18, 1e+19, 1e+20, 1e+21], "seebeck_coefficient_microvolt_per_K": {"300 K": [788, 590, 392, 206], "600 K": [874, 675, 477, 281], "900 K": [910, 712, 514, 316]}, "seebeck_coefficient_with_scattering_by_density_of_states_microvolt_per_K": {"300 K": [714, 516, 320, 145], "600 K": [830, 632, 434, 244], "900 K": [885, 686, 488, 293]}, "seebeck_coefficient_by_axis_microvolt_per_K": {"a": {"300 K": [783, 585, 388, 203], "600 K": [874, 676, 477, 282], "900 K": [912, 714, 516, 318]}, "c": {"300 K": [792, 594, 397, 210], "600 K": [874, 675, 477, 281], "900 K": [908, 710, 512, 314]}}, "conductivity_over_relaxation_time_1e18_per_ohm_m_s": {"300 K": [0.0091, 0.091, 0.91, 8.4], "600 K": [0.0072, 0.072, 0.71, 6.9], "900 K": [0.0061, 0.061, 0.61, 6.0]}, "conductivity_over_relaxation_time_by_axis_1e18_per_ohm_m_s": {"a": {"300 K": [0.0066, 0.066, 0.65, 6.0], "600 K": [0.0051, 0.051, 0.51, 4.9], "900 K": [0.0044, 0.044, 0.44, 4.3]}, "c": {"300 K": [0.014, 0.14, 1.4, 13], "600 K": [0.011, 0.11, 1.1, 11], "900 K": [0.0096, 0.096, 0.96, 9.4]}}, "fermi_level_below_the_valence_band_top_eV": {"300 K": [-0.17, -0.11, -0.05, 0.01], "600 K": [-0.41, -0.29, -0.17, -0.04], "900 K": [-0.66, -0.48, -0.3, -0.12]}, "conductivity_mass_in_electron_masses": {"300 K": [3.1, 3.1, 3.1, 3.3], "600 K": [3.9, 3.9, 4.0, 4.1], "900 K": [4.6, 4.6, 4.6, 4.7]}, "seebeck_mass_in_electron_masses": {"300 K": [9.8, 9.8, 9.8, 10], "600 K": [9.5, 9.5, 9.5, 9.4], "900 K": [8.4, 8.4, 8.4, 8.3]}, "highest_power_factor_over_relaxation_time_1e10_W_per_m_K2_s": {"300 K": 36, "600 K": 55, "900 K": 60}, "doping_at_that_power_factor_per_cm3": {"300 K": 1e+21, "600 K": 1e+21, "900 K": 1e+21}, "seebeck_coefficient_at_that_power_factor_microvolt_per_K": {"300 K": 206, "600 K": 281, "900 K": 316}, "gap_of_these_bands_eV": 4.42}, "structure": {"cell": {"a": 4.966, "c": 13.853}, "sites": [["Zn", "6c", 0, 0, 0.1326], ["Ge", "6c", 0, 0, 0.3437], ["O", "18f", 0.015, 0.3766, 0.9237]], "relaxed_in": "r²SCAN", "starting_structure": "a calculated one from the Materials Project"}, "ground_state": {"method": "r²SCAN", "program": "dft", "energy_above_hull_meV_per_atom": 16, "magnetic_order": "none"}, "notes_on_the_results": {"notes": ["The bands are r²SCAN's, corrected by a fit to HSE06's own levels at 46 k-points. Near the edges the fit misses a point that is left out of it by about 5 meV, on average.", "The bands have a gap of 4.42 eV, against a gap of 3.20 eV in r²SCAN with spin–orbit coupling.", "Within 0.3 eV of their top, the valence bands have maxima at a point near k = (0.31, −0.14, 0.23) (6 valleys) and at a point near k = (0, 0, 0.53) (2 valleys, 0.12 eV lower). Here k is in the reciprocal axes of the conventional cell. Valleys with a barrier of under 15 meV between them count as one.", "The highest power factor is sought among the dopings of 10¹⁷ to 10²¹ per cm³ that give the coefficient the carriers' own sign, and leave the Fermi level within 0.5 eV of the gap. At 300, 600 and 900 K it is still rising at one of those limits.", "The remaining notes are on the crystal's structure and ground state.", "Learned potentials relaxed some other structures of this formula and put them higher, and DFT didn't calculate them, so one may still be lower."]}, "run_times": {"this_property": ["r²SCAN+SOC single point with band energies, 5 runs (10 atoms, 98 k-points): from 7 s (bands at 16 k-points) to 33 s (bands at 151 k-points) on 16 vCPUs (AMD EPYC), summing to 96 s.", "r²SCAN+SOC single point with band energies (10 atoms, 98 k-points, bands at 10 k-points): 15 s on 4 vCPUs (AMD EPYC).", "Gaussian-process model of a hybrid's correction to the bands, 3 runs: 2 to 3 s each on 4 vCPUs (AMD EPYC), summing to 8 s.", "HSE06+SOC single point with band energies, 2 runs (10 atoms, 50 k-points, light settings): 3.1 min (bands at 16 k-points) and 4.6 min (bands at 20 k-points) on 16 vCPUs (AMD EPYC).", "BoltzTraP2, band interpolation and Boltzmann transport (10 atoms, 10 bands, 393 irreducible k-points): 11 s on 4 vCPUs (AMD EPYC).", "BoltzTraP2, band interpolation and search for valleys (10 atoms, 10 bands, 393 irreducible k-points): 9 s on 4 vCPUs (AMD EPYC).", "Together these used 2.5 vCPU-hours."]}}